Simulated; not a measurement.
{"formula": "Mg3Ni20B6", "space_group": "Fm-3m", "property": "orbital make-up of the electronic states", "method": {"name": "r²SCAN, with Löwdin's projections of the states", "program": "our DFT code", "known_error": "In our tests on 61 crystals, our DFT code and VASP agreed within 0.05 eV on a centre and 1 point on a share nine times in ten, but another choice of orbitals often changes a share by 10 to 60% of itself, and typically moves a centre by 0.1 eV, or by 0.3 for an early metal's d and 0.7 for a metal's p."}, "notes": ["Our DFT code projects the states on free atoms' orbitals, made orthogonal by Löwdin's method, and our own script averages over energy, so counts and shares are approximate.", "A shell's centre is the mean energy of the middle 80% of its filled states, over all its element's atoms, and its marks are the means around their 10% and 90% points. Its count includes its share of the bonds, so a formally empty shell has one too.", "Energies are from the Fermi level, and states are counted down to −12 eV, or −17 for B 2p. A shell may have gaps between its marks, so its centre is a mean and needn't be a level. Weight in a distant band can pull a mark far out, and the centre too.", "Densities of states are of both spins, and are converged to about 5%, except beside narrow peaks and in dips. Those at the Fermi level are averaged over about 0.1 eV, so beside a steep edge they take in its tail.", "The rest of the states lies in shells that aren't named, such as most elements' outer s, or in no orbital, as between the atoms. Most metals' empty p shells aren't projected on, so their neighbours' counts and shares take in part of that weight."], "structure": {"cell": {"a": 10.465}, "sites": [["Mg", "4a", 0, 0, 0], ["Mg", "8c", 0.25, 0.25, 0.25], ["Ni", "32f", 0.3854, 0.3854, 0.3854], ["Ni", "48h", 0, 0.1703, 0.1703], ["B", "24e", 0.2708, 0, 0]], "relaxed_in": "r²SCAN", "starting_structure": "a measured one from the Crystallography Open Database"}, "values": {"filled_shells": {"Ni 3d": {"electrons_per_atom": 8.9, "centre_eV": -1.94, "lower_mark_eV": -4.0, "upper_mark_eV": -0.4}, "B 2p": {"electrons_per_atom": 2.9, "centre_eV": -4.6, "lower_mark_eV": -6.5, "upper_mark_eV": -2.1}}, "states_at_the_fermi_level_per_eV_per_atom": 0.46, "mean_states_per_eV_per_atom_in_ranges_from_the_fermi_level": {"−1.5 to 0 eV": 1.77, "−0.3 to 0 eV": 1.39, "0 to 0.3 eV": 0.31, "0 to 1.5 eV": 0.34}, "shares_at_the_fermi_level_percent": {"Ni 3d": 81, "B 2p": 6, "the rest": 13}, "states_at_the_fermi_level_per_eV_per_atom_of_its_element": {"Ni 3d": 0.54, "B 2p": 0.14}}, "ground_state": {"method": "r²SCAN", "program": "our DFT code", "energy_above_hull_meV_per_atom": 0, "magnetic_order": "none"}, "notes_on_the_results": {"notes": ["Within 1.5 eV of the Fermi level the density of states, per eV and atom and averaged over about 0.1 eV, is highest (2.74) at −1.00 eV. It stays above half of that from −1.38 to −0.63 eV. Within 1.5 eV of the Fermi level it is lowest (0.13) at +1.10 eV."]}, "run_times": {"this_property": ["Our DFT code, r²SCAN single point with density of states (29 atoms, 6×6×6 k-mesh, 11×11×11 k-mesh for the density of states): 32 s on 16 vCPUs (AMD EPYC)."]}}